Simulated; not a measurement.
{"formula": "Mg4AgAu", "space_group": "C2/m", "property": "orbital make-up of the electronic states", "method": {"name": "r²SCAN, with Löwdin's projections of the states", "program": "our DFT code", "known_error": "In our tests on 61 crystals, our DFT code and VASP agreed within 0.05 eV on a centre and 1 point on a share nine times in ten, but another choice of orbitals often changes a share by 10 to 60% of itself, and typically moves a centre by 0.1 eV, or by 0.3 for an early metal's d and 0.7 for a metal's p."}, "notes": ["Our DFT code projects the states on free atoms' orbitals, made orthogonal by Löwdin's method, and our own script averages over energy, so counts and shares are approximate.", "A shell's centre is the mean energy of the middle 80% of its filled states, over all its element's atoms, and its marks are the means around their 10% and 90% points. Its count includes its share of the bonds, so a formally empty shell has one too.", "Energies are from the Fermi level, and states are counted down to −12 eV. A shell may have gaps between its marks, so its centre is a mean and needn't be a level. Weight in a distant band can pull a mark far out, and the centre too.", "Densities of states are of both spins, and are converged to about 5%, except beside narrow peaks and in dips. Those at the Fermi level are averaged over about 0.1 eV, so beside a steep edge they take in its tail.", "These states are calculated without spin–orbit coupling, which would split Au 5d."], "caution": "Some of these results are doubtful; see the notes after them.", "values": {"filled_shells": {"Ag 4d": {"electrons_per_atom": 9.9, "centre_eV": -5.47, "lower_mark_eV": -6.0, "upper_mark_eV": -4.8}, "Au 5d": {"electrons_per_atom": 9.8, "centre_eV": -5.21, "lower_mark_eV": -5.9, "upper_mark_eV": -4.3}}, "states_at_the_fermi_level_per_eV_per_atom": 0.27, "mean_states_per_eV_per_atom_in_ranges_from_the_fermi_level": {"−1.5 to 0 eV": 0.31, "−0.3 to 0 eV": 0.27, "0 to 0.3 eV": 0.26, "0 to 1.5 eV": 0.28}, "shares_at_the_fermi_level_percent": {"Au 5d": 2, "Ag 4d": 1, "the rest": 96}, "states_at_the_fermi_level_per_eV_per_atom_of_its_element": {"Ag 4d": 0.023, "Au 5d": 0.036}}, "structure": {"cell": {"a": 10.298, "b": 3.474, "c": 6.728, "beta": 109}, "sites": [["Mg", "4i", 0.3456, 0, 0.1776], ["Mg", "4i", 0.3485, 0, 0.6693], ["Ag", "2a", 0, 0, 0], ["Au", "2c", 0, 0, 0.5]], "relaxed_in": "r²SCAN", "starting_structure": "a calculated one from the Alexandria database"}, "ground_state": {"method": "r²SCAN", "program": "our DFT code", "energy_above_hull_meV_per_atom": 62, "magnetic_order": "none"}, "notes_on_the_results": {"notes": ["Within 1.5 eV of the Fermi level the density of states, per eV and atom and averaged over about 0.1 eV, is highest (0.35) at −1.15 eV. Within 1.5 eV of the Fermi level it is lowest (0.24) at +0.65 eV.", "The rest of the states lies in shells that aren't named, such as most elements' outer s, or in no orbital, as between the atoms. At the Fermi level it is so large that the named shells are a poor description. Most metals' empty p shells aren't projected on, so their neighbours' counts and shares take in part of that weight."]}, "run_times": {"this_property": ["Our DFT code, r²SCAN single point with density of states (6 atoms, 726 k-points, 4,400-point k-mesh for the density of states): 16 s on 16 vCPUs (AMD EPYC)."]}}